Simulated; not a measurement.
{"formula": "BiInO3", "space_group": "Pna2_1", "property": "a calculation that gave no result", "of": {"calculation": "a search for hops corrected by DFT", "settings": {"ion": "In", "by": "vacancy", "directions": 1}}, "method": {"name": "a search for hops corrected by DFT, for the crystal as relaxed in r²SCAN", "program": "UPET 0.3.1, and the DFT code"}, "notes": ["The remaining notes are on the crystal's structure and ground state.", "With spin–orbit coupling a gap in r²SCAN is usually too narrow, so it needn't be nearer the real one than the gap without."], "structure": {"cell": {"a": 5.965, "b": 5.624, "c": 8.436}, "sites": [["Bi", "4a", 0.062, 0.0049, 0], ["In", "4a", 0.0023, 0.5023, 0.2208], ["O", "4a", 0.0457, 0.611, 0.4619], ["O", "4a", 0.1671, 0.163, 0.2254], ["O", "4a", 0.2045, 0.197, 0.6427]], "relaxed_in": "r²SCAN", "starting_structure": "a calculated one from the Materials Project"}, "ground_state": {"method": "r²SCAN", "program": "dft", "energy_above_hull_meV_per_atom": 29, "magnetic_order": "none"}, "notes_on_the_results": {"notes": ["No barrier is given for In by vacancies, since DFT didn't settle the saddle in 10 steps from the learned potential's structure. The search ran in the learned potential PET-MAD, in a supercell of 80 atoms that repeats every 11.2 Å, with the crystal's lattice held. The vacancy is made by removing In³⁺, against a uniform background charge. A real vacancy may take a lower charge than that. Energies are counted from the vacancy's lowest form, and the potential's values, with the same correction for the cell's size, are in brackets. Those values and all of the potential's other figures below come from structures that the potential relaxed and DFT didn't. The hops calculated in r²SCAN are one of 4.12 Å along ⟨110⟩, with its saddle at 3.28 eV (3.41); one of 4.08 Å along ⟨110⟩, at 3.30 eV (3.38). DFT's steps broke off before they had settled the saddle at 3.28 eV, so that energy is only the last step's, and is no result. The potential's own energies, on structures that it relaxed and DFT didn't, give 3.38 eV. Taken as they stand, DFT's give a path along a at 3.28 eV, which includes +0.21 eV for the cell's size, from structures that the potential relaxed and DFT didn't. That figure comes from a run that broke down, so it is no result. In the supercell the potential has 3.14 eV for the saddle that limits its own easiest path, and on the same structures, with no atom moved, a second potential, PET-OMat, has 3.19 eV.", "The remaining notes are on the crystal's structure and ground state.", "Without spin–orbit coupling, a wide gap in r²SCAN of an oxide of Bi is typically within about 10% of the measured edge of absorption."]}, "run_times": {"this_calculation": ["The learned potential PET-MAD, relaxations and nudged elastic bands for a vacancy's hops, then single points of the smaller cell in PET-OMat (79 atoms, at least 4 paths, minima and saddles relaxed again with 319 atoms): 22 min on 16 vCPUs (AMD EPYC).", "The learned potential PET-MAD, finite-difference Hessian to precondition DFT's steps, 3 runs (79 atoms): 52 to 83 s each on 4 vCPUs, summing to 3.5 min.", "r²SCAN single point, 20 runs (79 atoms, 1 k-point, charged cell): 21 to 33 s each on 4 vCPUs (AMD EPYC), summing to 8.8 min.", "Together these used 6.6 vCPU-hours."]}}